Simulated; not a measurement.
{"formula": "In2PaBr6", "space_group": "P2_1/c", "property": "refractive index and optical absorption", "method": {"name": "r²SCAN+rVV10 by independent particles, moved to HSE06's gap, without excitons, local fields, phonons or spin–orbit coupling", "program": "dft", "known_error": "We have no test on magnets, and in our tests on 54 other crystals with direct gaps over 1.2 eV, it missed the refractive index measured below the gap by 3% on average."}, "notes": ["Spin–orbit coupling, which is left out, splits a partly filled f shell, and may change the gap and this spectrum markedly.", "The onsets share the error of HSE06's gap. We have no test on such magnets, and in our tests on four magnetic dioxides of actinides HSE06 missed the measured gap by 0.3 eV on average.", "Coordinates of k are in the reciprocal axes of the conventional cell.", "The remaining notes are on the crystal's structure and ground state.", "Few compounds of Pa have been made, so a missing competing phase is likelier than usual.", "A partly filled 5f shell has several states in r²SCAN, and a calculation can end in one that is up to 0.1 eV per atom above the lowest, with another gap and another ranking of the magnetic orders.", "r²SCAN puts the filled 5f levels of protactinium too high and the empty ones too low, so the real gap may be much wider than r²SCAN's, as it was by 1.5 to 2 eV in our tests of three dioxides.", "With spin–orbit coupling a gap in r²SCAN+rVV10 is usually too narrow, so it needn't be nearer the real one than the gap without.", "r²SCAN+rVV10 can choose the wrong magnetic order, or give one to a crystal that really has none."], "caution": "Some of these results are doubtful; see the notes after them.", "values": {"refractive_index_at_long_wavelengths": 1.97, "electronic_permittivity": 3.88, "refractive_index_at_589_nm": 2.02, "birefringence_at_long_wavelengths": 0.005, "birefringence_at_589_nm": 0.006, "abbe_number": 26, "onset_of_direct_absorption_at_1_per_μm_eV": 4.18, "onset_above_band_gap_eV": 1.0, "onset_of_direct_absorption_at_10_per_μm_eV": 5.37, "direct_absorption_at_589_nm_per_μm": 0, "efficiency_of_an_ideal_solar_cell_0.5_μm_thick_by_direct_absorption_percent": 0.4}, "structure": {"cell": {"a": 7.424, "b": 7.975, "c": 12.743, "beta": 124.25}, "sites": [["In", "4e", 0.2805, 0.0875, 0.7583], ["Pa", "2a", 0, 0, 0], ["Br", "4e", 0.1604, 0.0154, 0.258], ["Br", "4e", 0.2327, 0.7024, 0.0465], ["Br", "4e", 0.3565, 0.1876, 0.0434]], "relaxed_in": "r²SCAN+rVV10", "starting_structure": "a calculated one from the Alexandria database"}, "ground_state": {"method": "r²SCAN+rVV10", "program": "dft", "energy_above_hull_meV_per_atom": 0, "magnetic_order": "ferromagnetic", "kind_of_order_is_decided_in_this_method": false}, "notes_on_the_results": {"notes": ["Every transition is moved up by 1.99 eV, which makes the least direct gap 3.22 eV, as in HSE06. The band gap in HSE06 is 3.18 eV, and without phonons nothing is absorbed between the two.", "The transition across r²SCAN+rVV10's least direct gap, at the zone-boundary point k = (0.5, 0, 0), is forbidden or nearly so: its Kane energy 2|p|²/m is under 0.01 eV. The first transition at that point whose mean Kane energy is 1 eV or more lies 2.29 eV higher.", "Direct absorption that is under 1 per μm, but can still matter in a thick piece, begins at the least direct gap of 3.22 eV.", "Some polarisation reaches 1 per μm at 3.33 eV, but from 3.35 to 4.13 eV none does, and only at 4.28 eV do they all. The first polarisation lies at 4° from a and the last at 23° from c, 36° apart. In between, the strongest absorption falls back to 0.00 per μm, at 3.51 eV.", "Up to 10 eV, the mean ε₂, smoothed by 0.1 eV, has a peak of 8.5 at 7.6 eV.", "Sunlight (AM1.5G) offers 1.1 mA/cm² above the band gap of 3.18 eV, of which a film 500 nm thick on a mirror, with no reflection at its front, absorbs 0.2. With only the radiative loss of a perfect absorber with that gap, a film's efficiency would be 0.4%. That is as uncertain as the absorption near the edge.", "The shift exceeds the gap that it corrects, so the strength of the absorption near the edge is uncertain. Where that absorption is strong, the index is uncertain too, even at long wavelengths. In a magnet one shift for all transitions is crude, and those within an ion's own shell, which colour many such crystals, are missing. With Pa, spin–orbit coupling could lower the edge by anything from almost nothing to about 1.2 eV, and no value from this spectrum is corrected for that. If p, d or f levels of Pa form a band edge, spin–orbit coupling mixes them, which can brighten a weak or forbidden transition, though not one that parity forbids, and can shrink the spread between polarisations. r²SCAN+rVV10 misplaces the f levels of Pa, so the transitions from or to them are unreliable.", "A weaker band lies below the main absorption, and the onset at 1 per μm may be either's.", "The remaining notes are on the crystal's structure and ground state.", "The crystal's relaxation moved far from the starting structure.", "The ground state's moments on protactinium are the spins alone, without the orbital moments that spin–orbit coupling brings. The real moments on protactinium, and their order, may be quite different, or they may vanish.", "The magnetic order is undecided, since the lowest states are too close to rank with confidence. The spins lie 7.4 Å or more apart and hardly couple, so they would be paramagnetic at all but the lowest temperatures.", "The gap depends on the order: in r²SCAN+rVV10 and on the same k-points, another state, with opposed spins and no net moment, has a gap that is 0.06 eV wider."]}, "run_times": {"this_property": ["HSE06 single point with band energies (18 atoms, 12 k-points, bands at 8 k-points, spin-polarised): 13 min on 16 vCPUs (Intel Xeon).", "HSE06 single point with band energies (18 atoms, 12 k-points, bands at 8 k-points, spin-polarised): 9.0 min on 32 vCPUs (Intel Xeon).", "PBEsol+U single point, 2 runs (18 atoms, 4 k-points, spin-polarised): 12 to 16 s each on 4 vCPUs (AMD EPYC).", "PBEsol+U search for the lowest filling of the orbitals (18 atoms, 4 k-points, spin-polarised, light settings): 10 s on 4 vCPUs (AMD EPYC).", "r²SCAN+rVV10 single point with independent-particle optics, 2 runs (18 atoms, 72 k-points, spin-polarised): 1.8 min (1 k-point for the optics, 54 empty bands) and 15 min (131 empty bands, k·p interpolation between the k-points) on 16 vCPUs.", "Together these used 13 vCPU-hours."]}}